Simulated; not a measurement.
{"formula": "Ti2O3", "space_group": "R-3c", "property": "sound speeds, the Debye temperature, and rough estimates of the thermal conductivity", "method": {"name": "Christoffel's equation for sound, starting from the crystal as relaxed in PBE+D3", "program": "dft", "run_in": "PBE+D3", "by_quantity": ["Debye temperature, longitudinal speed of sound, transverse speed of sound: PBE+D3, from the elastic constants"], "in_general": "The elastic constants, from strained cells in the ground state's own method, give the speeds and the Debye temperature. Cahill's model gives the conductivity of a glass, and Slack's formula a rough one for the crystal, with no scattering calculated and the anharmonicity guessed from Poisson's ratio. In our test on 51 measured crystals, with r²SCAN's elastic constants, Slack's was typically off by a factor of 2.6, either way. The ground state's own program gives the stresses. Our own scripts fit the elastic constants to them, and apply the published formulas."}, "structure": {"cell": {"a": 5.068, "c": 13.881}, "sites": [["Ti", "12c", 0, 0, 0.1547], ["O", "18e", 0.3134, 0, 0.25]], "relaxed_in": "PBE+D3", "starting_structure": "a measured one from the Crystallography Open Database"}, "values": {"longitudinal_sound_speed_of_a_polycrystal_in_km/s": 8.58, "shear_sound_speed_of_a_polycrystal_in_km/s": 4.36, "Debye_mean_of_the_sound_speeds_in_km/s": 4.88, "highest_sound_speed_in_any_direction_in_km/s": 8.77, "lowest_sound_speed_in_any_direction_in_km/s": 4.14, "acoustic_impedance_of_a_polycrystal_in_MRayl": 39.8, "Debye_temperature_from_the_elastic_constants_in_K": 668, "least_lattice_thermal_conductivity_at_300_K_by_Cahill's_model_in_W/(m_K)": 1.46, "lattice_thermal_conductivity_at_300_K_by_Slack's_formula_in_W/(m_K)": null}, "notes_on_the_results": {"notes": ["Sound, from the elastic constants by the DFT code's PBE+D3: in a polycrystal 8.58 km/s lengthwise and 4.36 in shear, from a bulk modulus of 224 GPa, a shear modulus of 88.0 GPa and a density of 4.64 g/cm³. Its acoustic impedance is 39.8 MRayl.", "The three waves' speeds in km/s are 8.60, 4.62 and 4.23 along a; 8.27, 4.53 and 4.53 along c. Over all directions they range from 4.14 to 8.77.", "Debye temperature: 668 K, from a mean speed of 4.88 km/s, which is over the single crystal's directions and weights the slowest waves most.", "Cahill's model gives 1.46 W/(m K) at 300 K for the conductivity that its lattice would have as a glass, which is roughly the least that it could have.", "In PBE+D3 it is a metal, whose electrons carry and scatter heat, so Slack's estimate is left out."]}, "run_times": {"this_calculation": ["PBE+D3 relaxation in a fixed cell for the elastic constants, 4 runs (10 atoms, 14×14×14 k-mesh, 5 steps): 63 to 86 s each on 16 vCPUs, summing to 5.3 min."]}}